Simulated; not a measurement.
{"formula": "Cs2MnF4", "space_group": "I4/mmm", "property": "effective masses", "method": {"name": "r²SCAN+U without spin–orbit coupling or phonons, as the bare bands' conductivity masses, averaged over each edge's carriers at 300 K", "program": "The DFT code and BoltzTraP2 26.3.1"}, "notes": ["A carrier's mass is the harmonic mean over directions.", "The distance to the next band is the least at one k-point, among the states within 0.1 eV of the edge.", "The moments are held in their order, which a real crystal may have lost at 300 K. Another order, even of nearly the same energy, can halve or double a heavy mass.", "Values are capped at 50 mₑ. A heavier mass is only rough, and the interpolation's noise can make it far too light.", "These masses can depend strongly on the U, and with the same U two codes differed by a quarter in one of our tests. Real carriers in such a crystal may hop as small polarons, which are left out.", "The remaining notes are on the crystal's structure and ground state.", "In our tests on five chlorides and bromides, the gap in r²SCAN with a U was up to 1.5 eV too narrow. We have tested no fluoride, whose gap may be several eV too narrow.", "r²SCAN+U can choose the wrong magnetic order, or give one to a crystal that really has none."], "caution": "Some of these results are doubtful; see the notes after them.", "values": {"electron_mass_mₑ": 0.45, "electron_density_of_states_mass_mₑ": 0.45, "effective_density_of_conduction_states_at_300_K_per_cm3": 7.5e+18, "distance_to_the_next_conduction_band_of_its_spin_eV": 0.82, "hole_mass_mₑ": 34, "hole_masses_by_direction_mₑ": {"in the ab plane": 27, "along c": "over 50"}, "hole_density_of_states_mass_mₑ": 19, "effective_density_of_valence_states_at_300_K_per_cm3": 2e+21, "distance_to_the_next_valence_band_of_its_spin_eV": 0.39}, "structure": {"cell": {"a": 4.341, "c": 14.683}, "sites": [["Cs", "4e", 0, 0, 0.3517], ["Mn", "2a", 0, 0, 0], ["F", "4c", 0, 0.5, 0], ["F", "4e", 0, 0, 0.1428]], "relaxed_in": "r²SCAN+U (U = 1.7 eV on Mn)", "starting_structure": "a calculated one from the Materials Project"}, "ground_state": {"method": "r²SCAN+U", "program": "dft", "energy_above_hull_meV_per_atom": 0, "magnetic_order": "antiferromagnetic"}, "notes_on_the_results": {"notes": ["Holes: 27.0 mₑ in the ab plane and 72 along c, with a harmonic mean of 34.1. Their density-of-states mass, with all bands and valleys, is 18.6 mₑ. At the edge's own wavevector, the next band of its spin lies 0.44 eV lower. Among the states within 0.1 eV of the edge, that vertical distance falls to about 0.39 eV.", "The magnetic cell is twice as large as the crystal's primitive cell. That folds the bands, so the next band can be the same one, brought from another wavevector."], "on_the_method": {"known_error": "We have no test on magnets or on bands as narrow as its holes', whose masses depend strongly on the functional and the U, and whose real carriers often hop as small polarons."}}, "run_times": {"this_property": ["r²SCAN+U single point with band energies, 6 runs (14 atoms, 144 k-points, spin-polarised): from 9 s (bands at 4 k-points) to 32 s (bands at 320 k-points) on 16 vCPUs (AMD EPYC), summing to 1.7 min.", "BoltzTraP2, band interpolation and Boltzmann transport (14 atoms, 6 bands, 214 irreducible k-points): 8 s on 4 vCPUs (Intel Xeon).", "Together these used 28 vCPU-minutes."]}}